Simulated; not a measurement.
{"material": "amorphous Sn₆₈Al₁₈In₁₄ oxide", "nominal_atomic_percent": {"Al": 6.34, "In": 4.93, "O": 64.79, "Sn": 23.94}, "how_its_cells_were_made": "The learned potential PET-MAD-S 1.6 cooled 6 melts of about 100 atoms (starting temperature 3600 to 3900 K) at 78 to 85 K/ps, with its pressure corrected to DFT's, to 45% of their starting temperature, and then to 300 K in a few ps. VASP, in r²SCAN+rVV10 without spin, then relaxed each glass's atoms and volume at 0 K. Springs kept the hot anions from pairing. So fast a quench leaves more disorder than a real glass has, and the composition may really crystallise or unmix.", "cell": "Number 4 of 6. One cell's values scatter about the glass's.", "atoms_in_the_cell": {"Al": 7, "In": 5, "O": 66, "Sn": 24}, "structure": {"method": "A learned potential's quench, last relaxed in r²SCAN+rVV10 by our DFT code.", "cubic_cell_side_angstrom": 10.728, "positions_angstrom": {"Al": [[6.09, 5.64, 7.87], [9.63, 1.94, 9.74], [3.87, 10.04, 0.29], [9.24, 6.89, 1.27], [6.32, 7.98, 9.63], [7.08, 0.69, 4.6], [5.32, 3.21, 4.95]], "In": [[10.31, 1.84, 4.4], [1.03, 8.46, 10.2], [10.39, 8.79, 4.05], [3.94, 8.63, 7.82], [10.52, 9.97, 7.19]], "O": [[6.95, 3.61, 5.62], [5.35, 6.43, 9.32], [2.77, 6.25, 3.81], [8.72, 9.14, 7.64], [2.49, 1.41, 7.19], [5.4, 4.08, 0.48], [4.74, 6.59, 1.65], [0.47, 2.6, 9.26], [4.23, 10.13, 6.37], [5.93, 1.88, 3.95], [7.46, 9.33, 10.1], [1.98, 10.09, 0.5], [7.67, 6.69, 8.61], [9.82, 4.51, 8.42], [7.03, 4.14, 8.39], [3.54, 3.79, 5.15], [4.62, 0.92, 0.7], [2.73, 7.61, 9.12], [3.58, 1.0, 4.45], [7.55, 3.84, 2.61], [0.43, 6.81, 8.66], [1.62, 4.51, 7.67], [10.3, 2.28, 2.16], [4.81, 8.57, 10.52], [2.26, 7.41, 1.09], [10.1, 5.51, 0.19], [5.42, 4.77, 3.95], [1.1, 2.92, 5.36], [3.63, 2.56, 9.07], [2.03, 1.92, 0.42], [8.24, 8.54, 4.91], [5.04, 2.45, 6.63], [10.39, 7.99, 6.11], [3.55, 10.54, 9.19], [1.44, 1.05, 3.34], [7.64, 6.01, 0.65], [7.21, 0.64, 6.34], [8.58, 3.08, 10.61], [1.63, 4.08, 2.56], [4.04, 9.65, 2.12], [9.33, 2.67, 6.34], [1.84, 9.19, 6.95], [9.87, 8.26, 0.28], [10.16, 10.04, 2.41], [2.66, 4.84, 10.41], [9.93, 4.25, 4.13], [6.0, 8.88, 8.07], [8.75, 1.19, 8.44], [4.6, 5.0, 7.08], [9.9, 0.61, 0.15], [8.89, 5.6, 6.09], [0.25, 10.69, 5.33], [8.46, 1.32, 3.8], [6.25, 10.16, 3.68], [7.36, 6.28, 3.34], [0.9, 5.71, 5.57], [0.6, 10.34, 9.0], [6.36, 6.59, 6.31], [10.31, 6.91, 2.82], [1.92, 8.9, 4.0], [7.38, 0.62, 1.33], [3.93, 2.64, 2.44], [6.19, 1.22, 8.67], [7.98, 8.28, 1.97], [3.3, 7.17, 6.41], [4.93, 7.75, 4.11]], "Sn": [[2.44, 2.75, 3.78], [6.8, 8.24, 3.59], [8.68, 9.84, 0.92], [4.5, 0.87, 7.7], [3.29, 7.9, 2.78], [3.75, 6.63, 10.59], [0.79, 4.87, 9.55], [3.81, 2.91, 0.41], [1.89, 1.13, 9.23], [0.81, 5.51, 3.55], [8.04, 4.76, 4.44], [8.38, 2.22, 1.84], [2.39, 10.39, 5.33], [0.74, 0.69, 1.53], [4.44, 6.06, 5.2], [4.8, 0.7, 2.74], [8.29, 7.42, 6.67], [6.15, 5.19, 1.96], [7.49, 2.49, 7.26], [3.26, 3.49, 7.18], [7.37, 10.37, 8.35], [1.37, 7.16, 6.91], [8.36, 4.99, 9.76], [10.54, 4.23, 6.45]]}}, "density": {"method": "The volume that VASP's r²SCAN+rVV10 gave after the learned potential's quench.", "known_error": "It was 4% from the measured density (root mean square) in 45 oxide glasses and dense films.", "g_per_cm3": 6.28}, "thermal_conductivity": {"method": "Calculated by the harmonic theory of Allen and Feldman, in r²SCAN+rVV10 without spin, by our plane-wave PAW DFT code. That relaxed the cell's atoms again at its volume, to 0.003 eV/Å, and found its force constants by perturbation theory, at 500 eV and Γ. They were interpolated to 4×4×4 wavevectors, with the long-ranged forces of the Born charges. A mode's diffusivity sums its couplings to the others by the heat flux, and we gave that sum's delta function a Gaussian's standard deviation of 1.2 meV, which is four spacings of the lower half of the modes. The modes have Bose–Einstein statistics, and the structure is frozen at every temperature. Anharmonicity, the long free paths of sound waves, any electrons' heat and a film's interfaces are left out.", "known_error": "It usually reads low, and it failed its check on films. For about 55 bulk oxide glasses at room temperature, it gave a median 0.8 of the measured value, and 0.65 to 1.1 for eight in ten. About a quarter of those were measured as diffusivities, which we multiplied by our own heat capacities. For 19 oxide and nitride films the median was 0.8 too, but that range was 0.5 to 1.6, and it predicted the changes between one laboratory's films no better than assuming none. In–Zn and In–Ga–Zn oxides read 0.45 to 0.75, and no oxide of Hf or Zr could be checked. Other temperatures are nearly unchecked, and the cold values can be much lower still, as Si₃N₄'s was at 100 K.", "at_300_k_w_per_m_k": 0.826, "along_x_y_and_z_at_300_k_w_per_m_k": [0.796, 0.872, 0.811], "by_temperature_w_per_m_k": {"100 K": 0.414, "150 K": 0.573, "200 K": 0.687, "250 K": 0.769, "300 K": 0.826, "400 K": 0.898, "500 K": 0.938, "600 K": 0.962}}, "dielectric_response": {"method": "Perturbation theory in r²SCAN+rVV10 by our DFT code, on a shifted 2×2×2 mesh, with the ions' part from the harmonic modes at Γ. One soft mode can dominate that part in a cell.", "known_error": "These weren't themselves checked against measurements. In 356 oxide cells both constants were a median 2% above those of a method in VASP, whose static constant erred by about 25% against measured oxides. That one was 1.6 to 1.8 times too high for five of nine films with much La or Zr, and only 0.4 to 0.6 of the four highest measured constants, those of Nb₂O₅, SrTa₂O₆, LaLuO₃ and a bismuth borate.", "electronic_dielectric_constant": 4.15, "static_dielectric_constant": 14.5, "mean_born_charges_e": {"Al": 2.99, "In": 3.32, "O": -2.07, "Sn": 4.13}}, "run_times": ["r²SCAN+rVV10 relaxation, perturbation theory with a field and Allen–Feldman sums in our DFT code (102 atoms): 602 s on 16 vCPUs (AMD EPYC)."]}